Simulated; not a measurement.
{"formula": "RbTlHg2Br6", "space_group": "C2/c", "property": "Bader charges", "method": {"name": "r²SCAN+rVV10, with Bader's analysis of the density", "program": "our DFT code", "known_error": "In our tests on over 100 crystals, our DFT code's and VASP's mean charges of an element differed by 0.01 e in the median, and by about 0.3 e at most, in perchlorates, where our DFT code's match a calculation with all the electrons."}, "notes": ["Sites are numbered by element in the order of the structure's list, and are given only where an element's atoms differ by 0.05 e or more.", "A Bader charge is not an oxidation state: in a salt it's usually smaller, and in an alloy it also counts how the atoms share the space.", "Our own script averages the atoms' charges, and gives any maximum of the density on a bond between two like atoms of a non-metal or metalloid to those atoms.", "The values leave out spin–orbit coupling.", "The remaining notes are on the crystal's structure and ground state.", "Without spin–orbit coupling, the gap in r²SCAN+rVV10 of a halide of Tl or Pb is typically about 10% too narrow."], "caution": "The crystal's structure or ground state is in some doubt; see the notes after the results.", "structure": {"cell": {"a": 15.228, "b": 11.198, "c": 8.819, "beta": 110.96}, "sites": [["Rb", "4e", 0, 0.1662, 0.25], ["Tl", "4e", 0, 0.6705, 0.25], ["Hg", "8f", 0.248, 0.4196, 0.1229], ["Br", "8f", 0.0951, 0.096, 0.6447], ["Br", "8f", 0.1639, 0.2063, 0.0949], ["Br", "8f", 0.1339, 0.4298, 0.4432]], "relaxed_in": "r²SCAN+rVV10", "starting_structure": "a calculated one from the Alexandria database"}, "values": {"mean_charges_e": {"Rb": 0.85, "Tl": 0.72, "Hg": 0.71, "Br": -0.5}, "charges_of_unlike_sites_e": {"Br1": -0.48, "Br2": -0.54, "Br3": -0.48}, "mean_basin_volumes_Å3": {"Rb": 27.9, "Tl": 34.4, "Hg": 25.7, "Br": 38.8}}, "ground_state": {"method": "r²SCAN+rVV10", "program": "our DFT code", "energy_above_hull_meV_per_atom": 57, "magnetic_order": "none"}, "notes_on_the_results": {"notes": ["The remaining notes are on the crystal's structure and ground state.", "The crystal's relaxation moved far from the starting structure."]}, "run_times": {"this_property": ["Our DFT code, r²SCAN+rVV10 single point with Bader charges (20 atoms, 60 k-points): 33 s on 16 vCPUs (Intel Xeon)."]}}